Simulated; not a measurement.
{"formula": "C20H22N2O", "space_group": "P1", "property": "effective masses", "method": {"name": "r²SCAN+rVV10 without spin–orbit coupling or phonons, as the bare bands' conductivity masses, averaged over each edge's carriers at 300 K", "program": "The DFT code and BoltzTraP2 26.3.1"}, "notes": ["A carrier's mass is the harmonic mean over directions.", "The distance to the next band is the least at one k-point, among the states within 0.1 eV of the edge.", "A density-of-states mass gives the effective density of states at 300 K, and can lie under the conductivity mass where a band isn't parabolic.", "Values are capped at 50 mₑ. A heavier mass is only rough, and the interpolation's noise can make it far too light.", "Coordinates of k are in the reciprocal axes of the conventional cell.", "The remaining notes are on the crystal's structure and ground state.", "In a crystal of molecules, the gap in r²SCAN+rVV10 was typically 35 to 45% narrower than by G₀W₀ in our tests."], "values": {"electron_mass_mₑ": 7.3, "electron_masses_by_direction_mₑ": {"at 4° from [110]": 3.9, "at 3° from [1−10]": 8.5, "at 3° from the normal to the ab plane": 29}, "electron_density_of_states_mass_mₑ": 8.4, "effective_density_of_conduction_states_at_300_K_per_cm3": 6.2e+20, "conduction_bottom_at": "zone-boundary point k = (0.5, 0, 0)", "distance_to_the_next_conduction_band_eV": 0.03, "hole_mass_mₑ": 5.7, "hole_masses_by_direction_mₑ": {"at 20° from the normal to the ac plane": 3.2, "at 19° from a": 4.7, "normal to the ab plane": "over 50"}, "hole_density_of_states_mass_mₑ": 5.1, "effective_density_of_valence_states_at_300_K_per_cm3": 2.9e+20, "valence_top_at": "zone-boundary point k = (0.5, 0, 0)", "distance_to_the_next_valence_band_eV": 0.73}, "structure": {"cell": {"a": 5.823, "b": 6.422, "c": 11.841, "alpha": 80.54, "beta": 80.07, "gamma": 69.21}, "sites": [["C", "1a", 0, 0, 0], ["C", "1a", 0.0271, 0.4253, 0.3346], ["C", "1a", 0.0981, 0.2697, 0.4297], ["C", "1a", 0.1302, 0.7636, 0.7685], ["C", "1a", 0.1901, 0.5872, 0.7017], ["C", "1a", 0.2745, 0.9019, 0.7467], ["C", "1a", 0.3936, 0.5465, 0.6172], ["C", "1a", 0.4777, 0.862, 0.6616], ["C", "1a", 0.5395, 0.683, 0.5972], ["C", "1a", 0.541, 0.3498, 0.9655], ["C", "1a", 0.5976, 0.8314, 0.2183], ["C", "1a", 0.6831, 0.1975, 0.8733], ["C", "1a", 0.707, 0.2795, 0.3218], ["C", "1a", 0.7106, 0.3707, 0.042], ["C", "1a", 0.7567, 0.605, 0.1772], ["C", "1a", 0.78, 0.1221, 0.4159], ["C", "1a", 0.8306, 0.4315, 0.2798], ["C", "1a", 0.9359, 0.2053, 0.0504], ["C", "1a", 0.9223, 0.7891, 0.8671], ["C", "1a", 0.9755, 0.1163, 0.4706], ["H", "1a", 0.0569, 0.2046, 0.1103], ["H", "1a", 0.0771, 0.4797, 0.7169], ["H", "1a", 0.1256, 0.5427, 0.3019], ["H", "1a", 0.2515, 0.2659, 0.4712], ["H", "1a", 0.2302, 0.0394, 0.7981], ["H", "1a", 0.4413, 0.4075, 0.5667], ["H", "1a", 0.43, 0.8193, 0.273], ["H", "1a", 0.4035, 0.2835, 0.0192], ["H", "1a", 0.4374, 0.5153, 0.926], ["H", "1a", 0.457, 0.6668, 0.0825], ["H", "1a", 0.5444, 0.9569, 0.1447], ["H", "1a", 0.5894, 0.9703, 0.6466], ["H", "1a", 0.5563, 0.2812, 0.2788], ["H", "1a", 0.5547, 0.156, 0.8313], ["H", "1a", 0.6996, 0.6481, 0.532], ["H", "1a", 0.7026, 0.886, 0.2678], ["H", "1a", 0.6839, 0.0027, 0.4459], ["H", "1a", 0.7835, 0.2848, 0.8063], ["H", "1a", 0.7569, 0.7838, 0.8374], ["H", "1a", 0.9277, 0.6221, 0.1272], ["H", "1a", 0.98, 0.6443, 0.9316], ["H", "1a", 1.034, -0.0073, 0.5435], ["O", "1a", 0.179, 0.8305, 0.0258], ["N", "1a", 0.6204, 0.5482, 0.1021], ["N", "1a", 0.8533, 0.9898, 0.9234]], "relaxed_in": "r²SCAN+rVV10", "starting_structure": "a measured one from the Crystallography Open Database"}, "ground_state": {"method": "r²SCAN+rVV10", "program": "dft", "energy_above_hull_meV_per_atom": 141, "magnetic_order": "none"}, "notes_on_the_results": {"notes": ["Holes, whose edge lies at the zone-boundary point k = (0.5, 0, 0): 3.24 mₑ at 20° from the normal to the ac plane, 4.67 at 19° from a and 1300 normal to the ab plane, with a harmonic mean of 5.73. Their density-of-states mass, with all bands and valleys, is 5.10 mₑ. At the edge's own wavevector, the next band lies 0.85 eV lower. Among the states within 0.1 eV of the edge, that vertical distance falls to about 0.73 eV.", "The remaining notes are on the crystal's structure and ground state.", "Its volume ends 7% smaller than in the measured structure from which it began. The calculation leaves out thermal and zero-point expansion."], "on_the_method": {"known_error": "We have no test on crystals of molecules or on bands as narrow as its electrons' and holes', whose masses depend strongly on the functional, and whose real carriers often hop as small polarons."}}, "run_times": {"this_property": ["r²SCAN+rVV10 single point with band energies, 5 runs (45 atoms, 24 k-points): from 10 s (bands at 14 k-points) to 54 s (bands at 320 k-points) on 16 vCPUs (AMD EPYC), summing to 2.4 min.", "BoltzTraP2, band interpolation and Boltzmann transport (45 atoms, 6 bands, 326 irreducible k-points): 4 s on 4 vCPUs (Intel Xeon).", "Together these used 39 vCPU-minutes."]}}